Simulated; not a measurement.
{"material": "amorphous C₅₅B₃₅Si₁₀ at 2.907 g/cm³", "nominal_atomic_percent": {"B": 35.0, "C": 55.0, "Si": 10.0}, "how_its_cells_were_made": "Learned potentials (NEPs) cooled 6 melts of about 100 atoms (starting temperature 3800 to 4400 K) at 8.9 to 37 K/ps, at the stated density. Of several coolings of each, the amorphous one of lowest energy was annealed by the learned potential PET-MAD. The amorphous ones were 2 from NEP89 and 4 from the NEP fitted to PBEsol. VASP, in r²SCAN+rVV10 without spin, then relaxed each glass's atoms at 0 K. Springs hindered gas molecules from forming while it was hot. The density is an input. So fast a quench leaves far more dangling bonds than a real film has, and the composition may really crystallise or unmix.", "cell": "Number 3 of 6. One cell's values scatter about the glass's.", "atoms_in_the_cell": {"B": 34, "C": 54, "Si": 10}, "structure": {"method": "A learned potential's quench, last relaxed in r²SCAN+rVV10 by our DFT code.", "cubic_cell_side_angstrom": 9.049, "positions_angstrom": {"B": [[4.22, 4.24, 3.24], [8.16, 0.2, 4.57], [5.81, 4.84, 7.17], [5.87, 2.28, 8.31], [2.93, 5.94, 8.11], [7.78, 8.04, 0.16], [8.26, 4.03, 0.68], [5.8, 8.19, 0.89], [4.1, 3.69, 8.53], [5.85, 3.96, 2.68], [5.94, 3.06, 1.28], [0.63, 8.93, 3.69], [2.17, 0.68, 5.88], [5.67, 7.34, 5.37], [7.91, 2.7, 8.14], [8.9, 7.8, 2.99], [3.98, 5.79, 3.95], [5.43, 5.81, 0.23], [2.85, 2.67, 1.28], [8.3, 4.16, 3.09], [1.35, 3.78, 2.83], [3.89, 0.79, 1.97], [8.38, 2.06, 5.7], [4.23, 0.09, 4.17], [6.36, 6.57, 6.89], [1.6, 0.6, 2.06], [0.87, 5.19, 5.23], [0.8, 2.76, 5.24], [3.1, 0.7, 8.73], [6.49, 7.43, 8.33], [3.48, 1.92, 6.49], [5.29, 0.91, 6.32], [3.8, 3.26, 5.1], [1.19, 5.41, 0.83]], "C": [[3.11, 3.14, 7.46], [7.3, 2.75, 0.52], [3.57, 2.68, 3.7], [0.25, 6.07, 8.74], [2.91, 3.43, 2.62], [5.07, 2.48, 5.86], [4.78, 2.64, 0.38], [7.22, 8.79, 1.46], [2.03, 0.28, 4.38], [8.48, 4.11, 7.64], [4.98, 8.73, 5.43], [4.95, 5.84, 6.27], [5.2, 8.61, 8.6], [8.06, 5.18, 8.66], [2.71, 6.71, 5.8], [0.82, 2.47, 3.68], [8.3, 1.54, 7.25], [6.68, 5.7, 8.31], [6.79, 6.42, 2.22], [0.16, 7.48, 8.89], [7.65, 7.55, 2.24], [3.81, 1.57, 0.7], [1.44, 3.97, 5.97], [2.14, 6.27, 1.65], [3.78, 8.44, 8.2], [3.02, 8.28, 3.68], [1.53, 1.23, 3.41], [2.98, 4.13, 6.19], [5.2, 5.92, 4.8], [0.93, 4.18, 7.4], [2.66, 7.5, 1.19], [1.25, 6.39, 6.26], [2.79, 7.46, 8.75], [1.56, 0.56, 8.75], [5.72, 0.78, 7.82], [0.49, 4.96, 3.76], [0.94, 1.34, 0.84], [1.68, 3.07, 8.06], [8.4, 2.45, 3.2], [1.34, 5.6, 7.74], [5.51, 6.71, 1.56], [2.83, 6.84, 4.24], [7.61, 1.59, 4.25], [0.72, 3.98, 1.25], [7.97, 8.29, 5.8], [4.38, 1.41, 3.35], [4.07, 5.15, 8.98], [7.23, 7.02, 5.62], [5.83, 3.29, 6.96], [2.9, 8.58, 2.13], [7.03, 5.05, 2.77], [1.35, 8.18, 8.59], [3.49, 5.69, 6.58], [1.5, 2.85, 0.53]], "Si": [[0.72, 8.12, 6.49], [5.9, 2.3, 3.98], [1.04, 1.55, 7.24], [7.33, 0.06, 7.31], [8.16, 1.43, 1.54], [3.97, 5.47, 1.76], [3.49, 8.35, 6.43], [1.31, 6.44, 3.26], [6.97, 5.48, 4.6], [7.5, 3.78, 6.08]]}}, "density": {"method": "It's an input.", "g_per_cm3": 2.91}, "pressure": {"method": "The static pressure at that density, in r²SCAN+rVV10 by our DFT code.", "known_error": "It was within 1.5 GPa of VASP's in 19 films. It depends on the quench, and isn't a prediction of a deposited film's stress.", "caution": "Some of these results are doubtful; see the notes after them.", "gpa": 10.3, "notes_on_the_results": {"caution": ["At this density the quenched network is strongly compressed, so the values below aren't those of a film that is free of stress."]}}, "thermal_conductivity": {"method": "Calculated by the harmonic theory of Allen and Feldman, in r²SCAN+rVV10 without spin, by our plane-wave PAW DFT code. That relaxed the cell's atoms again at its volume, to 0.003 eV/Å, and found its force constants by perturbation theory, at 500 eV and the k-point (¼, ¼, ¼). They were interpolated to 4×4×4 wavevectors. The long-ranged forces of the Born charges are left out in this cell, and the levels there are smeared by 0.05 eV. A mode's diffusivity sums its couplings to the others by the heat flux, and we gave that sum's delta function a Gaussian's standard deviation of 2.4 meV, which is four spacings of the lower half of the modes. The modes have Bose–Einstein statistics, and the structure is frozen at every temperature. Anharmonicity, the long free paths of sound waves, any electrons' heat and a film's interfaces are left out.", "known_error": "It failed its check, and can read far too low. For 17 films of silicon nitride, silicon and carbon at room temperature, it gave a median 0.7 of the measured value, and 0.4 to 1.0 for eight in ten. It told them apart no better than one constant does. Hydrogenated silicon came out at a third of the measured value, and a bulk diamond-like carbon at under a tenth. Three carbon films read 0.8 to 1.5 at room temperature, and 0.4 to 0.9 at 100 K.", "cautions": ["Some of these results are doubtful; see the notes after them."], "at_300_k_w_per_m_k": 1.57, "along_x_y_and_z_at_300_k_w_per_m_k": [1.47, 1.79, 1.44], "by_temperature_w_per_m_k": {"100 K": 0.429, "150 K": 0.771, "200 K": 1.09, "250 K": 1.35, "300 K": 1.57, "400 K": 1.87, "500 K": 2.06, "600 K": 2.18}, "notes_on_the_results": {"cautions": ["In this cell, halving or doubling the Gaussian changes the value at 100 K by 26%.", "Its response to a field was very uneven, or off by over 10% by the program's estimate, so it was run again without the field."]}}, "run_times": ["r²SCAN+rVV10 relaxation, perturbation theory with a field and Allen–Feldman sums in our DFT code (98 atoms): 359 s on 16 vCPUs (AMD EPYC).", "r²SCAN+rVV10 relaxation, perturbation theory and Allen–Feldman sums in our DFT code (98 atoms): 265 s on 16 vCPUs (AMD EPYC)."]}